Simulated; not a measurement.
{"formula": "Li2La2Ge3", "space_group": "Cmcm", "property": "electric field gradients and quadrupole couplings", "method": {"name": "r²SCAN", "program": "dft", "known_error": "In our tests on 74 crystals, 83 quadrupole couplings of various elements lay typically 10% from the measured ones, and within 25% four times in five, though small ones can be far off."}, "notes": ["The gradients are for atoms at rest. Vzz is the tensor's principal value of largest size. A coupling is the size of eQVzz/h, for the isotope's tabulated quadrupole moment Q (Stone, IAEA, INDC(NDS)-0833, 2021). A site's number counts its element's sites in the structure's order."], "caution": "Some of these results are doubtful; see the notes after them.", "structure": {"cell": {"a": 4.548, "b": 19.033, "c": 7.036}, "sites": [["Li", "8f", 0, 0.1896, 0.0616], ["La", "4c", 0, 0.3399, 0.25], ["La", "4c", 0, 0.5523, 0.25], ["Ge", "4c", 0, 0.72, 0.25], ["Ge", "8f", 0, 0.0604, 0.5709]], "relaxed_in": "r²SCAN", "starting_structure": "a measured one from the Crystallography Open Database"}, "values": {"sites": {"Li": {"Vzz_1e21_V_per_m2": -0.06, "asymmetry": 0.73, "isotope": "7Li", "quadrupole_coupling_size_MHz": 0.061, "highest_NQR_line_MHz": 0.033}, "La1": {"Vzz_1e21_V_per_m2": 7.54, "asymmetry": 0.21, "Vzz_axis": "along c", "isotope": "139La", "quadrupole_coupling_size_MHz": 37.5, "highest_NQR_line_MHz": 8.01}, "La2": {"Vzz_1e21_V_per_m2": 4.98, "asymmetry": 0.26, "Vzz_axis": "along a", "isotope": "139La", "quadrupole_coupling_size_MHz": 24.8, "highest_NQR_line_MHz": 5.28}, "Ge1": {"Vzz_1e21_V_per_m2": 6.78, "asymmetry": 0.05, "isotope": "73Ge", "quadrupole_coupling_size_MHz": 32.1, "highest_NQR_line_MHz": 5.36}, "Ge2": {"Vzz_1e21_V_per_m2": -8.94, "asymmetry": 0.81, "isotope": "73Ge", "quadrupole_coupling_size_MHz": 42.4, "highest_NQR_line_MHz": 6.67}}}, "ground_state": {"method": "r²SCAN", "program": "dft", "energy_above_hull_meV_per_atom": 0, "magnetic_order": "none"}, "notes_on_the_results": {"notes": ["At Li, Ge1 and Ge2, a coarser mesh of k-points may change the gradient by up to a quarter, or by 0.04 × 10²¹ V/m² where it is small.", "Where the asymmetry is near 1, Vzz's sign and axis say little."]}, "run_times": {"this_property": ["r²SCAN single point with electric field gradients, 2 runs (14 atoms): 18 s (360 k-points) and 20 s (756 k-points) on 16 vCPUs (AMD EPYC)."]}}